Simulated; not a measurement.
{"formula": "TiNbGa6", "space_group": "P4/mmm", "property": "relaxed structure and formation energy", "method": {"name": "r²SCAN", "program": "dft", "known_error": "On alloys and other crystals with few anions or none in our tests, it missed measured formation enthalpies by 0.05 eV per atom and volumes by 1.5% on average. Its competing phases and elements may have used any of our builds. Put on one zero, their energies agreed within 0.13 meV per atom in nine of ten, but about one magnetic run in fifty ended in another state."}, "notes": ["A learned potential took the relaxation's first steps, and DFT finished it. No distortion of lower symmetry was looked for, except any that an order of spins or orbitals brings, so the crystal may be unstable against one.", "The hull is built from a list of measured and predicted phases of these elements, in the same method. Most of those were relaxed by a learned potential and then loosely by DFT, which in a few left the potential's cell as it was.", "In our tests the cohesive energies of 22 transition metals missed by 0.4 eV per atom on average, and a compound carries its elements' errors in proportion.", "The states at the Fermi level are averaged over about 0.1 eV.", "A label such as Ga1 counts that element's sites, in the structure's order.", "The formation energy is relative to ω-Ti (lower in r²SCAN than its usual form), bcc Nb and α-Ga.", "Our list of phases has no other structure of this formula, so none was compared."], "structure": {"cell": {"a": 3.771, "c": 8.745}, "sites": [["Ti", "1a", 0, 0, 0], ["Nb", "1d", 0.5, 0.5, 0.5], ["Ga", "1b", 0, 0, 0.5], ["Ga", "1c", 0.5, 0.5, 0], ["Ga", "4i", 0, 0.5, 0.2474]], "relaxed_in": "r²SCAN", "before_relaxation": {"source": "a guess, made by putting other elements into another crystal's structure, and relaxing or resizing it with learned potentials", "space_group": "P4/mmm", "cell": {"a": 3.777, "c": 8.718}, "sites": [["Ti", "1a", 0, 0, 0], ["Nb", "1d", 0.5, 0.5, 0.5], ["Ga", "1b", 0, 0, 0.5], ["Ga", "1c", 0.5, 0.5, 0], ["Ga", "4i", 0, 0.5, 0.2488]]}}, "values": {"formation_energy_eV_per_atom": -0.377, "energy_above_hull_meV_per_atom": 0, "cohesive_energy_eV_per_atom": 3.9, "band_gap_eV": 0.0, "states_at_fermi_level_per_eV_per_atom": 0.2, "unenhanced_sommerfeld_coefficient_mJ_per_K2_per_mol_of_atoms": 0.48, "density_g_per_cm3": 7.46, "volume_Å3_per_atom": 15.55, "magnetic_order": "none", "dimensions_of_bonding": 3, "is_polar": false, "nearest_neighbours_Å": {"Ga–Ga": 2.67, "Nb–Ga": 2.67, "Ti–Ga": 2.67}, "neighbours": {"Ti": "12 Ga (4 at 2.67 and 8 at 2.87 Å) [cuboctahedron]", "Nb": "12 Ga (4 at 2.67 and 8 at 2.90 Å) [cuboctahedron]", "Ga1": "4 Nb at 2.67 Å and 8 Ga at 2.90 Å [cuboctahedron]", "Ga2": "4 Ti at 2.67 Å and 8 Ga at 2.87 Å [cuboctahedron]", "Ga3": "8 Ga (4 at 2.67, 2 at 2.87 and 2 at 2.90 Å), 2 Ti at 2.87 Å and 2 Nb at 2.90 Å [cuboctahedron]"}, "shortest_distances_of_other_pairs_Å": {"Ti–Ti": 3.77, "Nb–Nb": 3.77}, "lowest_mixture_of_other_formulas": [{"formula": "NbGa3", "space_group": "I4/mmm", "share_of_atoms": 0.5, "formation_energy_eV_per_atom": -0.348, "structure_is_from": "the Materials Project"}, {"formula": "TiGa3", "space_group": "I4/mmm", "share_of_atoms": 0.5, "formation_energy_eV_per_atom": -0.397, "structure_is_from": "the Materials Project"}], "energy_above_that_mixture_meV_per_atom": -4}, "notes_on_the_results": {"notes": ["The relaxed crystal is itself among the listed phases, one built by analogy with a form of TiTaAl₆.", "No lower state came from starting with parallel or opposed spins."]}, "run_times": {"relaxation_and_ground_state": ["The learned potential PET-MAD, first guess at the structure, which DFT may not use (8 atoms): 11 s on 4 vCPUs (AMD EPYC).", "r²SCAN single point, 8 runs: from 7 s (8 atoms, 72 k-points, spin-polarised) to 21 s (16 atoms, 128 k-points, spin-polarised, light settings) on 4 vCPUs (AMD EPYC), summing to 1.7 min.", "r²SCAN single point (16 atoms, 128 k-points, spin-polarised, light settings): 10 s on 16 vCPUs (AMD EPYC).", "r²SCAN relaxation (8 atoms, 294 k-points, 4 steps): 12 s on 4 vCPUs (AMD EPYC).", "r²SCAN single point with band energies (8 atoms, 384 k-points, bands at 178 k-points): 14 s on 4 vCPUs (AMD EPYC).", "Together these used 12 vCPU-minutes."]}}